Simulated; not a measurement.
{"formula": "Ca2BeSi2O7", "space_group": "P-42_1m", "property": "spin–orbit splittings at the band edges", "method": {"name": "r²SCAN with spin–orbit coupling", "program": "dft", "known_error": "In our tests on 11 semiconductors with no atom heavier than tellurium, r²SCAN's split-off energies were typically 5% under the measured ones (in Carrier and Wei, arXiv:cond-mat/0403409), while its gaps are usually too narrow, and its spin splittings have had only one test against measurement (Sakano et al., arXiv:1205.3005)."}, "notes": ["The bands, and so the gap, were made self-consistent with spin–orbit coupling, with no atom moved.", "Coordinates of k are in the reciprocal axes of the conventional cell.", "The remaining notes are on the crystal's structure and ground state.", "The gap in r²SCAN is typically 20 to 30% too narrow, by our tests."], "structure": {"cell": {"a": 7.411, "c": 4.984}, "sites": [["Ca", "4e", 0.164, 0.664, 0.4872], ["Be", "2a", 0, 0, 0], ["Si", "4e", 0.3526, 0.8526, 0.0397], ["O", "2c", 0, 0.5, 0.8338], ["O", "4e", 0.3598, 0.8598, 0.7185], ["O", "8f", 0.0863, 0.1647, 0.8185]], "relaxed_in": "r²SCAN", "starting_structure": "a measured one from the Crystallography Open Database"}, "values": {"r²SCAN_gap_without_the_coupling_eV": 5.8, "r²SCAN_gap_with_the_coupling_eV": 5.8, "valence_top_at": "near k = (0.29, 0.29, 0.5)", "conduction_bottom_at": "Γ", "valence_spin_splitting_meV": 1, "conduction_spin_splitting_meV": 0, "conduction_spin_splitting_coefficient_α_eV_Å": "under 0.05"}, "ground_state": {"method": "r²SCAN", "program": "dft", "energy_above_hull_meV_per_atom": 0, "magnetic_order": "none"}, "notes_on_the_results": {"notes": ["Without the coupling, neither edge is a threefold level that lies clear of the other bands, so no split-off energy is given.", "Spins at the valence edge: the band's two branches lie within 1 meV of each other. The edge is a valley away from the k-points at which time reversal makes them meet, so it has no linear coefficient.", "Spins at the conduction edge: the band's two branches lie within 1 meV of each other. Near Γ they have no splitting that is linear in k, or one with a coefficient under 0.05 eV Å."]}, "run_times": {"this_property": ["r²SCAN+SOC single point with band energies (24 atoms, 45 k-points, with a search for the band edges over many further k-points): 49 s on 16 vCPUs (AMD EPYC)."]}}